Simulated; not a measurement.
{"formula": "PtRuO4", "space_group": "Cmmm", "property": "plasma frequency and Fermi velocity", "method": {"name": "r²SCAN", "program": "The DFT code and BoltzTraP2 26.3.1", "known_error": "In our tests on 28 metals, its plasma frequencies missed the measured ones by 13% in the median and were mostly too high, most of all in the magnets Fe and FeSn, at 1.7 and 2.6 times the measured."}, "notes": ["BoltzTraP2 interpolated the bands from 729 irreducible k-points. The sums over the Fermi surface are at 300 K, without spin–orbit coupling. The plasma frequency is Drude's, unscreened. All electrons are taken to have one mean free path λ, which isn't calculated. Correlations that make electrons heavier are left out.", "These are the figures of the magnetic order that is given, and can change much with that order.", "The remaining notes are on the crystal's structure and ground state.", "The ground state's two gaps alone don't show whether spin–orbit coupling has inverted the bands.", "Without a U, r²SCAN can turn an insulating oxide or halide with moments into a metal.", "The magnetic orders were compared without spin–orbit coupling, which is strong on Ru, and can change which is lowest.", "r²SCAN can give a metal moments that are too large, or that the real one lacks, and can choose the wrong order."], "caution": "Some of these results are doubtful; see the notes after them.", "values": {"plasma_frequency_eV": 0.34, "rms_fermi_velocity_1e5_m_per_s": 1.15, "resistivity_times_mean_free_path_1e-16_ohm_m2": 527, "lowest_plasma_frequency_eV": 0.3, "highest_plasma_frequency_eV": 0.36, "resistivity_times_mean_free_path_along_best_axis_1e-16_ohm_m2": 465, "resistivity_times_mean_free_path_along_worst_axis_1e-16_ohm_m2": 639}, "structure": {"cell": {"a": 6.423, "b": 6.388, "c": 3.136}, "sites": [["Pt", "2a", 0, 0, 0], ["Ru", "2c", 0.5, 0, 0.5], ["O", "4h", 0.1944, 0, 0.5], ["O", "4i", 0, 0.3114, 0]], "relaxed_in": "r²SCAN", "starting_structure": "a calculated one from the Open Quantum Materials Database"}, "ground_state": {"method": "r²SCAN", "program": "dft", "energy_above_hull_meV_per_atom": 7, "magnetic_order": "antiferromagnetic"}, "notes_on_the_results": {"notes": ["The plasma frequency is 0.36 eV along b, 0.35 along c and 0.30 along a, with a root mean square of 0.34. On their own k-mesh, these sums have 0.035 states per eV and atom at the Fermi level.", "The resistivity times λ is 465 × 10⁻¹⁶ Ω m² along b, 507 along c and 639 along a, with a harmonic mean of 527.", "In this method it has few carriers, whose number rests on a slight overlap of the bands, so these figures are only rough.", "The remaining notes are on the crystal's structure and ground state.", "The crystal lies 7 meV per atom above another structure of this formula, one from Alexandria in space group I4_1md."]}, "run_times": {"this_property": ["r²SCAN single point with band energies, 5 runs (12 atoms, 9×9×9 k-mesh, spin-polarised): from 17 s (bands at 102 k-points) to 32 s (bands at 320 k-points) on 16 vCPUs (AMD EPYC), summing to 2.2 min.", "BoltzTraP2, band interpolation and Boltzmann transport, 3 runs (12 atoms, 8 bands): from 3 s (102 irreducible k-points) to 6 s (729 irreducible k-points) on 4 vCPUs, summing to 15 s.", "Together these used 36 vCPU-minutes."]}}